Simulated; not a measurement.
{"formula": "Mg3MoN4", "space_group": "Pmn2_1", "property": "infrared spectrum", "method": {"name": "r²SCAN, from the harmonic vibrations at Γ and the Born charges", "program": "dft", "known_error": "In our tests of r²SCAN on 200 measured infrared and Raman lines of 41 crystals, half of the frequencies were within 1.6% and nine in ten within 7%, soft ones worst, but no intensity was compared with a measurement."}, "notes": ["By symmetry, the optical modes are 10A2, seen in Raman spectra alone; and 13A1 + 9B1 + 13B2, seen in both Raman and infrared spectra.", "The lines are at their harmonic, transverse frequencies. Stability away from Γ wasn't calculated. Only some are described one by one, mostly the strongest. Intensities are areas, averaged over directions and for a mole of the formula as it's written. A relative one has the largest as 100, and is null where symmetry forbids the line. Brackets give the direction of the field that is absorbed. Only the main shares of the kinetic energy are given. A line with no motion named may still stretch bonds.", "The remaining notes are on the crystal's structure and ground state.", "The gap in r²SCAN is typically 20 to 30% too narrow, by our tests."], "caution": "The crystal's structure or ground state is in some doubt; see the notes after the results.", "structure": {"cell": {"a": 6.727, "b": 5.816, "c": 5.227}, "sites": [["Mg", "2a", 0, 0.1612, 0], ["Mg", "4b", 0.2476, 0.3309, 0.4993], ["Mo", "2a", 0, 0.8293, 0.4905], ["N", "2a", 0, 0.1351, 0.5967], ["N", "2a", 0, 0.8266, 0.1379], ["N", "4b", 0.2306, 0.6774, 0.5974]], "relaxed_in": "r²SCAN", "starting_structure": "a calculated one from the Materials Project"}, "values": {"infrared_active_lines": 35, "strongest_line_cm-1": 694, "its_intensity_km_per_mol": 2059, "total_intensity_km_per_mol": 8199, "highest_polar_longitudinal_frequency_cm-1": 882, "lines": [{"frequency_cm-1": 150, "symmetry": "A2", "relative_intensity": null, "raman_active": true, "kinetic_energy": "Mo 53%, Mg 25%, N 23%"}, {"frequency_cm-1": 343, "symmetry": "B1 (∥ a)", "relative_intensity": 17, "raman_active": true, "kinetic_energy": "Mg 76%, Mo 18%"}, {"frequency_cm-1": 471, "symmetry": "A1 (∥ c)", "relative_intensity": 31, "raman_active": true, "kinetic_energy": "N 79%"}, {"frequency_cm-1": 527, "symmetry": "B1 (∥ a)", "relative_intensity": 15, "raman_active": true, "kinetic_energy": "N 78%, Mg 21%"}, {"frequency_cm-1": 530, "symmetry": "B2 (∥ b)", "relative_intensity": 37, "raman_active": true, "kinetic_energy": "N 81%, Mg 16%"}, {"frequency_cm-1": 694, "symmetry": "B1 (∥ a)", "relative_intensity": 100, "raman_active": true, "kinetic_energy": "N 82%, Mo 17%", "motion": "stretches Mo–N"}, {"frequency_cm-1": 736, "symmetry": "A1 (∥ c)", "relative_intensity": 77, "raman_active": true, "kinetic_energy": "N 87%", "motion": "stretches Mo–N"}, {"frequency_cm-1": 761, "symmetry": "B2 (∥ b)", "relative_intensity": 15, "raman_active": true, "kinetic_energy": "N 86%", "motion": "stretches Mo–N"}, {"frequency_cm-1": 773, "symmetry": "B2 (∥ b)", "relative_intensity": 47, "raman_active": true, "kinetic_energy": "N 86%", "motion": "stretches Mo–N"}, {"frequency_cm-1": 881, "symmetry": "B2 (∥ b)", "relative_intensity": 0, "raman_active": true, "kinetic_energy": "N 98%", "motion": "stretches Mo–N"}], "all_absorbing_lines_cm-1": [175, 187, 218, 238, 239, 271, 291, 303, 304, 306, 321, 343, 358, 364, 371, 381, 443, 452, 458, 471, 473, 516, 518, 525, 527, 530, 536, 560, 694, 715, 736, 761, 773, 876, 881], "their_relative_intensities": [0, 0, 0, 0, 0, 1, 12, 0, 0, 6, 3, 17, 8, 1, 9, 1, 3, 2, 1, 31, 0, 2, 2, 2, 15, 37, 2, 3, 100, 0, 77, 15, 47, 0, 0]}, "ground_state": {"method": "r²SCAN", "program": "dft", "energy_above_hull_meV_per_atom": 0, "magnetic_order": "none"}, "notes_on_the_results": {"notes": ["The Born charges, as means over directions and each element's atoms, are 2.11 for Mg, 3.33 for Mo and −2.41 for N.", "The remaining notes are on the crystal's structure and ground state.", "Learned potentials relaxed some other structures of this formula and put them higher, and DFT didn't calculate them, so one may still be lower."]}, "run_times": {"this_property": ["r²SCAN DFPT Γ-point phonons, permittivity and Born charges with their ground state (16 atoms, 48 k-points, 192-point k-mesh for the field's response in a reduced basis): 3.6 min on 16 vCPUs (AMD EPYC)."]}}